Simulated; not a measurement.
{"material": "amorphous Al₀.₆Zr₀.₄O₁.₄₆N₀.₁₆ on GaN", "family": "amorphous insulators on GaN and silicon carbide", "design": {"channel": "GaN", "host": "Al", "guest": "Zr", "share": 0.4, "nitrogen": 0.1}, "what": "one cell of amorphous Al₀.₆Zr₀.₄O₁.₄₆N₀.₁₆", "formula": "Al27Zr18N7O66", "method": "Quenched from the melt with the learned potential PET-MAD, which also gave the vibrations, and relaxed with its cell in r²SCAN (our DFT code). The gap with vibrations is from one snapshot, so its difference from the gap at rest is noisy. A gap is at Γ. It passes over one filled level for every 20 anions, and up to as many empty ones that are spread over fewer than ten atoms. The optical permittivity is from r²SCAN in VASP.", "check_against_measurements": {"summary": "Barriers for holes were compared with 18 photoemission values from three groups, mostly of simple oxides on GaN. A change of insulator within one group's values was 0.63 eV off, against 1.03 eV for predicting no change, but among the metal oxides alone it was hardly better than predicting no change. Barriers for electrons failed the same check (1.6 eV off, no better than no change), and oxynitrides, the interface's own dipole and the other properties are unchecked.", "properties": {"barrier for holes": {"bar": "missed, with an error in a change of 0.63 eV, where 0.5 was allowed and predicting no change gives 1.03", "least_change_taken_as_resolved": "0.65 eV"}}, "failed": {"barrier for electrons": "an error in a change of 1.63 eV, against a bar of 0.50 and 1.60 for predicting no change"}}, "known_limit": "Against 12 measured cases on GaN and SiC, ten of this method's conduction edges were within about 0.8 eV, as often high as low. MgO's was about 3 eV too low, and that of an oxide of Al and Ti 1.5 eV too high. So a change in the barrier for electrons between insulators was no better than predicting none.", "caveats": ["By our own rule, a cell is partly crystallised if its cations' strongest Bragg peak is over half a perfect crystal's. Glassy ones have 0.15 to 0.4 of it, and some lie between.", "The hybrid's gaps of these glasses can miss those of real films by about 2 eV either way. Silica's is 9.9 eV against a measured 8.9 (Afanas'ev and Stesmans, 2000), and MgO's barriers on GaN are 2.3 eV for holes and 0.1 for electrons, against a measured 1.2 and 2.8 (Supardan and colleagues, 2019)."], "quench_ps": 14.4, "partly_crystallised": false, "density_g_cm3": 4.238, "optical_permittivity_zz": 3.811, "gap_ev": {"r2scan": 3.962, "hse06": 4.865, "dielectric_dependent_pbe0": 5.739, "dielectric_dependent_pbe0_with_vibrations": 5.691}, "cations": {"Al": {"anions_around": 4.519, "median_bond_angstrom": 1.819}, "Zr": {"anions_around": 6.556, "median_bond_angstrom": 2.174}}, "largest_force_left_ev_angstrom": 0.025, "structure_from_learned_potential": {"lattice_angstrom": [[11.166, 0.0, 0.0], [0.0, 11.166, 0.0], [0.0, 0.0, 11.166]], "sites_fractional": [["O", 0.4377, 0.9919, 0.4933], ["Zr", 0.9106, 0.1527, 0.5936], ["O", 0.4783, 0.1074, 0.7076], ["O", 0.0684, 0.5704, 0.6377], ["O", 0.3425, 0.5408, 0.1672], ["N", 0.1841, 0.4893, 0.3465], ["Al", 0.3324, 0.5578, 0.3277], ["Al", 0.7242, 0.6437, 0.6922], ["Zr", 0.382, 0.8353, 0.4254], ["O", 0.1031, 0.3397, 0.5435], ["O", 0.6606, 0.3565, 0.3366], ["Al", 0.2143, 0.5088, 0.0776], ["Al", 0.461, 0.5924, 0.5683], ["O", 0.6312, 0.8144, 0.181], ["Al", 0.7172, 0.6831, 0.2221], ["Al", 0.6339, 0.9631, 0.2728], ["Al", 0.2804, 0.2253, 0.0126], ["Al", 0.3658, 0.0779, 0.2088], ["Al", 0.5661, 0.2663, 0.049], ["O", 0.6123, 0.9043, 0.6814], ["O", 0.4907, 0.6586, 0.0085], ["O", 0.4016, 0.0138, 0.949], ["Al", 0.7387, 0.7797, 0.4359], ["O", 0.4954, 0.9852, 0.19], ["Al", 0.0845, 0.1048, 0.174], ["O", 0.9217, 0.2904, 0.7363], ["O", 0.0998, 0.1904, 0.3073], ["Al", 0.0233, 0.9197, 0.7885], ["Zr", 0.7711, 0.0533, 0.0295], ["O", 0.9644, 0.5999, 0.9105], ["O", 0.5971, 0.3849, 0.7526], ["O", 0.9733, 0.1257, 0.0626], ["Zr", 0.4891, 0.2657, 0.3364], ["O", 0.8636, 0.8901, 0.063], ["Zr", 0.2051, 0.7102, 0.6264], ["Al", 0.4888, 0.5402, 0.1133], ["O", 0.7896, 0.0175, 0.5936], ["O", 0.0087, 0.0706, 0.736], ["O", 0.8909, 0.3423, 0.2018], ["O", 0.891, 0.2376, 0.4349], ["Zr", 0.593, 0.0507, 0.5497], ["Al", 0.3754, 0.1971, 0.6274], ["N", 0.7963, 0.753, 0.5863], ["O", 0.0199, 0.0283, 0.4918], ["O", 0.0845, 0.7537, 0.1496], ["N", 0.2363, 0.1022, 0.1112], ["N", 0.7175, 0.67, 0.8583], ["O", 0.2454, 0.1344, 0.578], ["O", 0.7144, 0.2331, 0.6243], ["Al", 0.314, 0.3846, 0.8417], ["Zr", 0.0516, 0.3626, 0.3762], ["O", 0.6975, 0.2056, 0.1204], ["O", 0.4009, 0.5166, 0.8512], ["O", 0.6282, 0.8908, 0.4183], ["O", 0.7889, 0.0249, 0.2324], ["O", 0.706, 0.6347, 0.3847], ["N", 0.5593, 0.6361, 0.6938], ["O", 0.3412, 0.1679, 0.3438], ["Zr", 0.8502, 0.7381, 0.9494], ["Al", 0.5987, 0.3446, 0.5993], ["Zr", 0.9861, 0.471, 0.7858], ["O", 0.6233, 0.1179, 0.3642], ["Zr", 0.9238, 0.6086, 0.5306], ["O", 0.8337, 0.5234, 0.6731], ["O", 0.4404, 0.8027, 0.8591], ["Al", 0.3573, 0.664, 0.8923], ["O", 0.4481, 0.6485, 0.4111], ["O", 0.2291, 0.6356, 0.9865], ["O", 0.6014, 0.5684, 0.2134], ["O", 0.8195, 0.6275, 0.1085], ["O", 0.2471, 0.7065, 0.7833], ["O", 0.0342, 0.7378, 0.4481], ["O", 0.3963, 0.2531, 0.905], ["O", 0.7665, 0.4231, 0.9177], ["O", 0.8686, 0.8737, 0.8098], ["Al", 0.7733, 0.8861, 0.6827], ["Al", 0.1967, 0.8522, 0.2196], ["Al", 0.9043, 0.9057, 0.2149], ["Zr", 0.0136, 0.1844, 0.888], ["N", 0.1151, 0.9011, 0.9187], ["O", 0.4438, 0.4352, 0.3388], ["Al", 0.1567, 0.7729, 0.0075], ["Zr", 0.5029, 0.8612, 0.0345], ["O", 0.3928, 0.7685, 0.5985], ["Al", 0.5052, 0.7913, 0.7171], ["O", 0.5721, 0.4771, 0.5227], ["Al", 0.5963, 0.5129, 0.3652], ["O", 0.8302, 0.1332, 0.8804], ["O", 0.1889, 0.1484, 0.8978], ["O", 0.3034, 0.5487, 0.5793], ["Al", 0.0532, 0.8786, 0.5169], ["Zr", 0.7424, 0.2813, 0.8105], ["O", 0.0572, 0.8288, 0.6644], ["Al", 0.2397, 0.9963, 0.9745], ["O", 0.2842, 0.8564, 0.0788], ["N", 0.9456, 0.5182, 0.3806], ["Zr", 0.073, 0.6238, 0.2948], ["O", 0.4521, 0.2218, 0.1512], ["O", 0.3361, 0.3358, 0.6843], ["O", 0.1637, 0.4251, 0.7808], ["O", 0.8371, 0.7958, 0.3064], ["Zr", 0.7785, 0.2299, 0.2899], ["O", 0.0568, 0.958, 0.2411], ["O", 0.9938, 0.3597, 0.9428], ["O", 0.2536, 0.7277, 0.3144], ["Al", 0.4754, 0.1209, 0.8621], ["O", 0.29, 0.956, 0.3007], ["Zr", 0.5924, 0.5312, 0.8711], ["Al", 0.2102, 0.4242, 0.6247], ["O", 0.6412, 0.9462, 0.9704], ["O", 0.5492, 0.4213, 0.0284], ["O", 0.0658, 0.5121, 0.1328], ["Zr", 0.1981, 0.074, 0.4279], ["O", 0.4973, 0.2397, 0.5273], ["O", 0.2457, 0.3773, 0.0017], ["O", 0.2133, 0.8815, 0.5008], ["O", 0.6111, 0.185, 0.9159], ["Zr", 0.9034, 0.4608, 0.0682]]}, "structure_after_r2scan": {"lattice_angstrom": [[10.963, -0.076, -0.195], [-0.076, 11.037, 0.038], [-0.195, 0.038, 11.419]], "sites_fractional": [["O", 0.4363, 0.9953, 0.4968], ["Zr", 0.9216, 0.1588, 0.5925], ["O", 0.4798, 0.1124, 0.7096], ["O", 0.0647, 0.5619, 0.6339], ["O", 0.3441, 0.5416, 0.1683], ["N", 0.1842, 0.4871, 0.3499], ["Al", 0.3333, 0.56, 0.3256], ["Al", 0.7244, 0.6455, 0.6934], ["Zr", 0.389, 0.8337, 0.4283], ["O", 0.0927, 0.3316, 0.5477], ["O", 0.6617, 0.3592, 0.3369], ["Al", 0.2144, 0.5083, 0.0757], ["Al", 0.4603, 0.5883, 0.5695], ["O", 0.6299, 0.8153, 0.181], ["Al", 0.7214, 0.6843, 0.2226], ["Al", 0.6333, 0.9631, 0.2711], ["Al", 0.2955, 0.2267, 0.0276], ["Al", 0.3656, 0.0729, 0.2095], ["Al", 0.5574, 0.269, 0.0414], ["O", 0.6128, 0.9058, 0.6786], ["O", 0.4907, 0.6626, 0.009], ["O", 0.3999, 0.0144, 0.948], ["Al", 0.7365, 0.7809, 0.4358], ["O", 0.5001, 0.9939, 0.1818], ["Al", 0.0834, 0.1056, 0.1734], ["O", 0.9226, 0.2936, 0.7403], ["O", 0.0975, 0.1885, 0.3056], ["Al", 0.0279, 0.9207, 0.7847], ["Zr", 0.7685, 0.0621, 0.0291], ["O", 0.9677, 0.6078, 0.9139], ["O", 0.5947, 0.382, 0.7499], ["O", 0.9709, 0.1293, 0.0619], ["Zr", 0.4886, 0.2662, 0.3348], ["O", 0.8609, 0.8944, 0.0667], ["Zr", 0.2029, 0.706, 0.6236], ["Al", 0.4909, 0.5438, 0.1119], ["O", 0.7929, 0.0206, 0.5905], ["O", 0.0143, 0.0751, 0.7372], ["O", 0.8912, 0.341, 0.2002], ["O", 0.8881, 0.2372, 0.4341], ["Zr", 0.5954, 0.0572, 0.5518], ["Al", 0.374, 0.1992, 0.6264], ["N", 0.7957, 0.7536, 0.585], ["O", 0.0188, 0.0284, 0.491], ["O", 0.0845, 0.7506, 0.1482], ["N", 0.2338, 0.0982, 0.1124], ["N", 0.7197, 0.6712, 0.8566], ["O", 0.2442, 0.1355, 0.5679], ["O", 0.7139, 0.2329, 0.6241], ["Al", 0.311, 0.3795, 0.8461], ["Zr", 0.0512, 0.3577, 0.3782], ["O", 0.6876, 0.2069, 0.1219], ["O", 0.4002, 0.5144, 0.8529], ["O", 0.6176, 0.8851, 0.4121], ["O", 0.7884, 0.0287, 0.2333], ["O", 0.7178, 0.6303, 0.3881], ["N", 0.5573, 0.6343, 0.696], ["O", 0.3413, 0.1646, 0.3381], ["Zr", 0.8525, 0.7462, 0.9494], ["Al", 0.5997, 0.3461, 0.5996], ["Zr", 0.983, 0.4774, 0.7908], ["O", 0.623, 0.1185, 0.3659], ["Zr", 0.9127, 0.5994, 0.5233], ["O", 0.8298, 0.5229, 0.6728], ["O", 0.4401, 0.8028, 0.8554], ["Al", 0.3557, 0.663, 0.8897], ["O", 0.4522, 0.6477, 0.4166], ["O", 0.2292, 0.6347, 0.9836], ["O", 0.5988, 0.5728, 0.2201], ["O", 0.8185, 0.6287, 0.1086], ["O", 0.2439, 0.699, 0.7784], ["O", 0.0312, 0.7306, 0.4532], ["O", 0.4077, 0.2556, 0.9147], ["O", 0.7676, 0.4214, 0.9133], ["O", 0.8714, 0.8739, 0.8051], ["Al", 0.7756, 0.8886, 0.6781], ["Al", 0.2006, 0.8484, 0.2178], ["Al", 0.902, 0.9087, 0.2161], ["Zr", 0.0169, 0.1884, 0.8901], ["N", 0.1133, 0.8983, 0.9188], ["O", 0.4426, 0.4354, 0.3422], ["Al", 0.1555, 0.7703, 0.0094], ["Zr", 0.502, 0.8614, 0.0332], ["O", 0.3905, 0.7687, 0.5982], ["Al", 0.5046, 0.7912, 0.7186], ["O", 0.5783, 0.4798, 0.5237], ["Al", 0.5977, 0.5138, 0.3682], ["O", 0.8324, 0.1295, 0.8789], ["O", 0.1947, 0.1527, 0.9038], ["O", 0.3012, 0.5431, 0.5817], ["Al", 0.0504, 0.8768, 0.5159], ["Zr", 0.7426, 0.2776, 0.8075], ["O", 0.062, 0.8331, 0.6623], ["Al", 0.2373, 0.9991, 0.9754], ["O", 0.2869, 0.8547, 0.0814], ["N", 0.9434, 0.5132, 0.3751], ["Zr", 0.072, 0.6208, 0.2973], ["O", 0.4397, 0.2311, 0.1445], ["O", 0.3285, 0.3305, 0.6926], ["O", 0.1592, 0.4222, 0.7844], ["O", 0.835, 0.7995, 0.3082], ["Zr", 0.7769, 0.2306, 0.2882], ["O", 0.0594, 0.9565, 0.2427], ["O", 0.9944, 0.3639, 0.9458], ["O", 0.2569, 0.7235, 0.3142], ["Al", 0.476, 0.1192, 0.861], ["O", 0.2994, 0.9496, 0.3], ["Zr", 0.594, 0.5291, 0.8686], ["Al", 0.2003, 0.4224, 0.631], ["O", 0.6424, 0.9441, 0.9679], ["O", 0.5557, 0.4277, 0.0303], ["O", 0.0682, 0.5101, 0.1346], ["Zr", 0.2005, 0.0667, 0.4226], ["O", 0.4932, 0.2432, 0.526], ["O", 0.2499, 0.3769, 0.003], ["O", 0.2108, 0.8803, 0.4914], ["O", 0.6169, 0.1822, 0.9182], ["Zr", 0.9021, 0.4608, 0.0681]]}, "run_times": ["r²SCAN and HSE06 on the channel's crystal in our DFT code (4 atoms): 11 s on 16 vCPUs (Intel Xeon).", "melt, quench and vibrations of the glass with PET-MAD, 6 runs (118 atoms): 1,166 to 4,016 s each on 4 vCPUs (AMD EPYC, Intel Xeon).", "r²SCAN relaxation of the glass in our DFT code, 6 runs (118 atoms): 136 to 766 s each on 16 vCPUs (AMD EPYC, Intel Xeon).", "levels of the glass in our DFT code, once with HSE06 and twice with dielectric-dependent PBE0, 6 runs (118 atoms): 195 to 764 s each on 16 vCPUs (AMD EPYC, Intel Xeon).", "melt and quench of the insulator on the channel with PET-MAD, 10 runs (295 atoms): 1,204 to 1,750 s each on 16 vCPUs (AMD EPYC, Intel Xeon).", "r²SCAN relaxation of the stack in our DFT code, 10 runs (385 atoms): 396 to 827 s each on 16 vCPUs (Intel Xeon)."]}